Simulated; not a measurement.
{"formula": "InGaP2", "space_group": "I-42d", "property": "self-trapping of a carrier as a small polaron", "of": {"carrier": "electron"}, "method": {"name": "r²SCAN supercell at one k-point, searched from several distortions in PBEsol, with the carrier's self-interaction avoided by taking its energy from an orbital of the distorted, neutral cell and its forces from a run with a twentieth of it", "program": "VASP 6.6.1, with our DFT code for the permittivities", "known_error": "In 34 cases in oxides and halides, of which only three were free holes, it agreed with measurement on whether a carrier traps itself."}, "notes": ["A starting distortion around a single atom was calculated for In and Ga, and for no other element.", "The remaining notes are on the crystal's structure and ground state.", "The gap in r²SCAN is typically 20 to 30% too narrow, by our tests."], "caution": "The crystal's structure or ground state is in some doubt; see the notes after the results.", "structure": {"cell": {"a": 5.69, "c": 11.279}, "sites": [["In", "4a", 0, 0, 0], ["Ga", "4b", 0, 0, 0.5], ["P", "8d", 0.2771, 0.25, 0.125]], "relaxed_in": "r²SCAN", "starting_structure": "a calculated one from the Alexandria database"}, "values": {"trapping_energy_eV": 0.0}, "ground_state": {"method": "r²SCAN", "program": "our DFT code", "energy_above_hull_meV_per_atom": 12, "magnetic_order": "none"}, "notes_on_the_results": {"notes": ["The supercell has 48 atoms, and its images lie 10.6 Å apart. In that cell, at one mean-value k-point, away from Γ, VASP relaxed three starting distortions with PBEsol, in which none bound the electron, and then the likeliest of them with r²SCAN. In r²SCAN, at that k-point, the undistorted cell's lowest empty orbital is 46% on In, 30% on Ga and 24% on P, counting only what lies within spheres about the atoms, which would miss much of it if it is s-like.", "No self-trapped electron was found. From the likeliest starting structure it spread too far to count as localised in both functionals, even when the forces that it exerts on the atoms were artificially increased. So the trapping energy is given as 0. A large polaron, wider than the cell, isn't ruled out.", "The remaining notes are on the crystal's structure and ground state.", "Learned potentials relaxed some other structures of this formula and put them higher, and DFT didn't calculate them, so one may still be lower."]}, "run_times": {"this_property": ["Our DFT code, r²SCAN single point (8 atoms, 75 k-points): 7 s on 4 vCPUs (AMD EPYC).", "Our DFT code, r²SCAN DFPT Γ-point phonons, permittivity and Born charges with their ground state (8 atoms, 75 k-points, 8×8×8 k-mesh for the density and further k-points of its own for the field's response): 34 s on 16 vCPUs (AMD EPYC).", "pydefect, finite-size charge corrections: 2 s on 4 vCPUs (Intel Xeon)."]}}